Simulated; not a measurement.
{"formula": "Sr2LaIrO6", "space_group": "C2/m", "property": "a calculation that gave no result", "of": {"calculation": "magnetocrystalline anisotropy", "settings": {"functional": "r2SCAN", "self-consistent": false}}, "method": {"name": "magnetocrystalline anisotropy, for the crystal as relaxed in r²SCAN", "program": "dft"}, "notes": ["The remaining notes are on the crystal's structure and ground state.", "The ground state's two gaps alone don't show whether spin–orbit coupling has inverted the bands.", "The magnetic orders were compared without spin–orbit coupling, which is strong on Ir, and can change which is lowest.", "r²SCAN can choose the wrong magnetic order, or give one to a crystal that really has none."], "caution": "The crystal's structure or ground state is in some doubt; see the notes after the results.", "structure": {"cell": {"a": 10.065, "b": 5.94, "c": 6.009, "beta": 124.29}, "sites": [["Sr", "4i", 0.2428, 0, 0.7204], ["La", "2a", 0, 0, 0], ["Ir", "2d", 0, 0.5, 0.5], ["O", "4i", 0.2826, 0, 0.1847], ["O", "8j", 0.0573, 0.265, 0.3303]], "relaxed_in": "r²SCAN", "starting_structure": "a guess, made by putting other elements into a structure that a learned potential had relaxed, and scaling its cell"}, "ground_state": {"method": "r²SCAN", "program": "dft", "energy_above_hull_meV_per_atom": 41, "magnetic_order": "antiferromagnetic"}, "notes_on_the_results": {"notes": ["The anisotropy is not settled, since second variation couldn't be solved, and self-consistent runs alone aren't made for an order of so low a symmetry. The finest k-mesh has 75 points, with a smearing of 0.05 eV.", "The remaining notes are on the crystal's structure and ground state.", "Another structure of this formula, one built by analogy with a form of Sr₂CeIrO₆, in space group P2_1/c, lies 7 meV per atom below the crystal.", "Without a U, the gap in r²SCAN of a compound with moments on an open d shell can be several times too narrow.", "By the formula's charges, its Ir has four 5d electrons, and in an octahedron spin–orbit coupling usually leaves such an ion with no moment (J = 0). So the real crystal may well have no moments on Ir, and no order of them. In our tests K₂OsBr₆ and Ba₂YIrO₆ kept their moments even with the coupling, though both are really non-magnetic (Warzanowski et al., doi:10.1103/PhysRevB.108.125120, 2023; and Hammerath et al., arXiv:1707.06027, 2017)."]}, "run_times": {"this_calculation": ["r²SCAN single point with force-theorem magnetic anisotropy, stopped by an error (20 atoms, 75 k-points, spin-polarised): 43 s on 16 vCPUs (AMD EPYC).", "r²SCAN single point (20 atoms, 75 k-points, spin-polarised): 26 s on 16 vCPUs (AMD EPYC).", "pymatgen, Ewald sums of magnetic dipoles: 1 s on 4 vCPUs (Intel Xeon).", "Together these used 18 vCPU-minutes."]}}